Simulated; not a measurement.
{"film": "amorphous In–Ga–Zn oxide (In:Ga:Zn = 5:1:3)", "defect": "one H in an oxygen vacancy", "method": "Plane-wave PAW DFT in VASP 6.6.1, with the potentials In_d, Ga_d_GW, Zn, O and H, at 450 eV, in a periodic amorphous cell of about 72 metal atoms, made self-consistent at the one k-point (¼, ¼, ¼). Each run begins with a rough one in PBEsol, which in a charged cell gives a BRMIX warning, as it starts from neutral atoms. Every run is a single point at a structure that r²SCAN relaxed in our DFT code, in a cell that a learned potential had quenched. A defect's structure is a minimum from a search about one site. It needn't be the lowest there, nor its charge the stable one. The cell has one defect for about 100 O, and a uniform background cancels any charge. Its O are matched to the perfect film's by the least movement, which also names any vacant site, and a distance from the defect is from the nearest of that site and its H. r²SCAN and LAK are meta-GGAs, and HSE06 is a screened hybrid. A quadrupole coupling, as NMR sees it, is C_Q = eQV_zz/h, where V_zz is the largest principal value in size of the electric field gradient at the nucleus, with the atoms at rest and no spin. η is that tensor's asymmetry, from 0 to 1, and near 1 the sign of C_Q means little. Q is 2.85783 for ²H, −25.58 for ¹⁷O, 772 for ¹¹⁵In, 107 for ⁷¹Ga and 122 for ⁶⁷Zn, in mb (Pyykkö, Mol. Phys. 116, 1328, 2018), the last good to 8%. The cores are frozen, so their polarisation is left out. The atoms described are any H, any hydroxyl's O, the nearest metal to any H on metal and, where electrons are trapped, the nearby metal or pair of metals whose spheres gain most s electrons in r²SCAN. Beside an H, those must also match the metals that hold the electrons in our DFT code. If that leaves no O or no metal, the most changed one is added, which is that within 4 Å whose 1s level the defect moves most, up or down. In, Ga and Zn count as bonded to O within 2.65, 2.35 and 2.5 Å, and to H within 2.45, 2.2 and 2.25, and H to O within 1.3.", "film's_making": "The film is modelled by 6 cubic, periodic and stoichiometric cells of 168 atoms, with no surface and no hydrogen of their own. A learned potential cooled each from a melt, at 10 K/ps from 1,900 to 700 K, at no pressure. 2 more of this film's cells were dropped for beginning to crystallise. r²SCAN relaxed the cells to zero pressure, though a cube keeps a shear stress of about 1 GPa, and aged them: it put a vacancy (neutral, and +2) or a proton at each O, or a hydride beside each metal atom, relaxed, undid that and relaxed again, and kept any form that was over 0.04 eV lower with no O–O or metal–metal bond. A wider search can still find lower ones. A sputtered or ALD film isn't made so, and its structure may differ.", "known_errors": "Against PySCF's r²SCAN with all electrons in 11 small molecules, the gradients at In, Ga and Zn were on average 10 to 12% too small with the usual potentials, and 2 to 4% with semicore ones, which free the next s and p shells. With either they were about 4% too small at O, and 3% too large at H. In four cells of amorphous InGaZnO₄, semicore potentials raised In's by 10%, Ga's by 9% and Zn's by 4%. No value here is corrected for that. In five defects' cells with the usual potentials, a cutoff of 600 eV or four k-points moved an element's in r²SCAN by under 1% on average. No larger cell was tried, and no second code has repeated a film.", "lab_check": "Against seven measured couplings of Zn, Ga and O in crystalline oxides and hydroxides, r²SCAN's median miss was 20%, which misses our bar of 15%, LAK's 20% and HSE06's 18%. r²SCAN's were 20 to 26% too small at three Ga, 43% at the one Zn, and up to 17% too large at three O. With semicore potentials, which we tried afterwards, its median miss was 18%. We found none at In or H, or in a film.", "series": "Quadrupole couplings: single H atoms in oxygen vacancies in amorphous In–Ga–Zn oxide (In:Ga:Zn = 5:1:3)", "cell": {"name": "cell 1, site 108", "atoms_with_no_defect": "In40 Ga8 Zn24 O96", "side_Å": 12.89, "film's_density_g/cm³": 6.31}, "charge": "+1", "hydrogen_is": "H on metal", "metals_about_the_vacant_site_in_the_perfect_film": "In2GaZn", "atoms_within_4_Å_of_the_defect_or_described_below,_by_their_numbers_in_this_cell,_xyz_in_Å": "the vacant site: 0.10 0.22 0.24; H 167: 0.00 0.00 0.00; Ga 41: -1.08 -1.19 -0.54; In 26: 0.44 -1.23 2.00; In 29: 2.17 0.50 -1.13; Zn 62: -0.13 2.74 0.43; O 154: -0.25 -2.63 0.32; O 89: 1.76 2.42 -0.25; O 90: -1.19 -1.09 -2.33; O 80: -1.21 -0.22 2.75; O 153: -2.70 -1.00 0.34; O 159: 1.90 -1.53 -1.81; O 137: 2.26 -1.77 1.08; O 143: -0.88 2.66 -1.36; In 31: -1.16 1.01 -2.80; O 147: 1.04 1.33 -2.79; O 141: 1.76 0.03 3.10; Zn 55: 1.69 -2.94 -0.42; Ga 40: -2.86 -0.62 2.13; Zn 58: 3.26 -0.24 1.98; O 133: -3.13 0.89 -1.61; O 104: -2.32 2.94 1.20; O 155: 3.90 0.63 0.28; Zn 64: -2.76 2.75 -0.72", "nuclei": [{"nucleus": "²H of atom 167", "is": "an H on metal", "neighbours_(and_how_many_O_each_metal_has)": "Ga at 1.70 Å (3 O), In at 2.39 Å (5 O); nearest O at 2.66 and 2.84 Å", "C_Q_MHz": {"r²SCAN": 0.044, "LAK": 0.046, "HSE06": 0.045}, "η": {"r²SCAN": 0.22, "LAK": 0.23, "HSE06": 0.21}}, {"nucleus": "¹⁷O of atom 80", "is": "the most changed O within 4 Å", "neighbours_(and_how_many_O_each_metal_has)": "Ga at 1.81 Å (4 O), Zn at 1.93 Å (4 O), In at 2.08 Å (5 O)", "from_the_defect_Å": 2.86, "in_the_perfect_film": "Ga at 1.83 Å (4 O), Zn at 1.96 Å (4 O), In at 2.19 Å (6 O), In at 2.40 Å (6 O)", "moved_from_there_Å": 0.66, "in_the_perfect_film_in_r²SCAN": {"C_Q_MHz": 1.77, "η": 0.86}, "C_Q_MHz": {"r²SCAN": 4.52, "LAK": 4.13, "HSE06": 4.74}, "η": {"r²SCAN": 0.28, "LAK": 0.28, "HSE06": 0.29}}, {"nucleus": "⁷¹Ga of atom 41", "is": "the nearest metal to an H on metal", "neighbours": "O at 1.80, 1.86 and 1.87 Å; H at 1.70 Å; nearest metal In at 2.95 Å", "from_the_defect_Å": 1.7, "in_the_perfect_film": "O at 1.80, 1.88, 1.88 and 1.92 Å; nearest metal In at 2.91 Å", "moved_from_there_Å": 0.1, "in_the_perfect_film_in_r²SCAN": {"C_Q_MHz": -19.1, "η": 0.32}, "C_Q_MHz": {"r²SCAN": -18.5, "LAK": -18.4, "HSE06": -19.5}, "η": {"r²SCAN": 0.66, "LAK": 0.66, "HSE06": 0.66}}], "other_atoms_within_4_Å": {"columns": "the atom (and its neighbours), its distance from the defect in Å, C_Q in MHz in the perfect film in r²SCAN, the same here in r²SCAN, LAK and HSE06, and η here in r²SCAN", "rows": ["In 26 (5 O and 1 H, was 6 O) 2.30 65 -201 -201 -214 0.90", "In 29 (5 O, was 6 O) 2.49 157 145 145 154 0.81", "Zn 62 (4 O, was 5 O) 2.54 13.7 39.9 40.8 40.3 0.74", "O 154 (InGaZn2) 2.66 -3.13 -2.57 -2.44 -2.67 0.23", "O 89 (In3Zn) 2.81 -3.69 -3.40 -3.24 -3.54 0.88", "O 90 (InGaZn) 2.84 5.07 4.94 4.68 5.09 0.22", "O 153 (InGa2) 2.90 5.37 5.50 5.13 5.71 0.57", "O 159 (InGaZn) 3.04 5.48 5.67 5.28 5.90 0.93", "O 137 (InZn3) 3.05 1.79 1.45 1.34 1.51 0.80", "O 143 (In2Zn2) 3.08 1.15 2.33 2.09 2.50 0.38", "In 31 (6 O) 3.20 -98 -90 -90 -95 0.91", "O 147 (In4) 3.26 -2.09 -1.74 -1.73 -1.73 0.95", "O 141 (In2Zn2) 3.30 3.55 3.80 3.48 4.01 0.48", "Zn 55 (4 O) 3.42 15.6 -16.4 -16.7 -16.9 0.69", "Ga 40 (4 O) 3.62 13.3 13.0 13.0 13.6 0.74", "Zn 58 (4 O) 3.63 23.7 27.6 28.1 27.9 0.80", "O 133 (In3Zn, was In3) 3.63 -3.51 2.34 2.32 -2.48 0.98", "O 104 (InZn3) 3.77 -2.42 3.42 3.16 3.55 0.42", "O 155 (In3Zn) 3.82 3.24 3.74 3.54 3.96 0.38", "Zn 64 (4 O) 3.94 -26.8 23.2 23.6 23.8 0.70"]}, "run_times": ["r²SCAN ground state, with core levels and field gradients, in VASP, 2 runs (168 atoms): 720 to 793 s each on 16 vCPUs (Intel Xeon).", "LAK ground state, with core levels and field gradients, in VASP (168 atoms): 478 s on 16 vCPUs (Intel Xeon).", "HSE06 ground state, with core levels and field gradients, in VASP (168 atoms): 3,071 s on 16 vCPUs (AMD EPYC)."]}